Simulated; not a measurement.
{"formula": "NaTlFe2Br8", "space_group": "C2/m", "property": "effective masses", "method": {"name": "r²SCAN+U+rVV10 without spin–orbit coupling or phonons, as the bare bands' conductivity masses, averaged over each edge's carriers at 300 K", "program": "The DFT code and BoltzTraP2 26.3.1"}, "notes": ["A carrier's mass is the harmonic mean over directions.", "The distance to the next band is the least at one k-point, among the states within 0.1 eV of the edge.", "The masses are averaged over magnetic domains.", "Spin–orbit coupling on its heavy atoms can change the masses markedly.", "The moments are held in their order, which a real crystal may have lost at 300 K. Another order, even of nearly the same energy, can halve or double a heavy mass.", "Values are capped at 50 mₑ. A heavier mass is only rough, and the interpolation's noise can make it far too light.", "These masses can depend strongly on the U, and with the same U two codes differed by a quarter in one of our tests. Real carriers in such a crystal may hop as small polarons, which are left out.", "The remaining notes are on the crystal's structure and ground state.", "In our tests on five chlorides and bromides, the gap in r²SCAN with a U was up to 1.5 eV too narrow.", "r²SCAN+U+rVV10 can choose the wrong magnetic order, or give one to a crystal that really has none."], "caution": "Some of these results are doubtful; see the notes after them.", "values": {"electron_mass_mₑ": "over 50", "electron_masses_by_direction_mₑ": {"along a": 41, "along b": 43, "normal to the ab plane": "over 50"}, "electron_density_of_states_mass_mₑ": 24, "effective_density_of_conduction_states_at_300_K_per_cm3": 3e+21, "distance_to_the_next_conduction_band_of_its_spin_eV": 0.0, "hole_mass_mₑ": 6.8, "hole_masses_by_direction_mₑ": {"along b": 4.4, "at 10° from a": 6.2, "at 10° from the normal to the ab plane": 20}, "hole_density_of_states_mass_mₑ": 7.0, "effective_density_of_valence_states_at_300_K_per_cm3": 4.7e+20, "distance_to_the_next_valence_band_of_its_spin_eV": 0.01}, "structure": {"cell": {"a": 10.792, "b": 7.719, "c": 9.659, "beta": 96.49}, "sites": [["Na", "2a", 0, 0, 0], ["Tl", "2c", 0, 0, 0.5], ["Fe", "4i", 0.3984, 0, 0.2282], ["Br", "4i", 0.2686, 0, 0.0178], ["Br", "4i", 0.3051, 0, 0.4357], ["Br", "8j", 0.0293, 0.2527, 0.2297]], "relaxed_in": "r²SCAN+U+rVV10 (U = 2.5 eV on Fe)", "starting_structure": "a calculated one from the Alexandria database"}, "ground_state": {"method": "r²SCAN+U+rVV10", "program": "dft", "energy_above_hull_meV_per_atom": 42, "magnetic_order": "antiferromagnetic"}, "notes_on_the_results": {"notes": ["Electrons: 40.6 mₑ along a, 42.9 along b and 120 normal to the ab plane, with a harmonic mean of 53. Their density-of-states mass, with all bands and valleys, is 24.3 mₑ. Two bands of one spin meet at the edge, to within 5 meV.", "HSE06 puts a band edge in another valley, so the masses may differ from these.", "The magnetic cell is twice as large as the crystal's primitive cell. That folds the bands, so the next band can be the same one, brought from another wavevector.", "The remaining notes are on the crystal's structure and ground state.", "In its magnetic order, a distortion shifts atoms by up to 0.02 Å, which is averaged out in the structure that is given."], "on_the_method": {"known_error": "We have no test on magnets or on bands as narrow as its electrons' and holes', whose masses depend strongly on the functional and the U, and whose real carriers often hop as small polarons."}}, "run_times": {"this_property": ["r²SCAN+U+rVV10 single point with band energies, 6 runs (24 atoms, 64 k-points, spin-polarised): from 37 s (bands at 2 k-points) to 6.4 min (bands at 320 k-points) on 16 vCPUs, summing to 17 min.", "BoltzTraP2, band interpolation and Boltzmann transport (24 atoms, 38 bands, 387 irreducible k-points): 14 s on 4 vCPUs (AMD EPYC).", "Together these used 4.4 vCPU-hours."]}}